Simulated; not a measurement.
{"material": "amorphous SiO₂/largely crystalline HfO₂ with an oxide layer of C, at 3.6×10¹⁴ cations/cm²", "family": "thinner and thicker dipole layers between amorphous silica and largely crystalline hafnia", "design": {"dopant": "C", "codopant": null, "share": 50, "cations": 4}, "added_cations_1e14_per_cm2": {"C": 3.63}, "method": "Learned potentials made this structure. NEP89 quenched the two films, and PET-MAD relaxed them, and then, with every mass set to 25 u, melted the middle of the stack at 5000 K, held it at 3200 K for 4.5 ps, cooled it to 1400 K in 9 ps and then to 100 K, and relaxed it. r²SCAN at 500 eV (PAW, Γ point, dipole correction) then relaxed it for up to 12 steps, towards 0.12 eV/Å. Atoms tagged 0 stayed where the potentials put them, and those tagged 2 moved as one body. The undoped stacks' and crystalline oxides' values were calculated beforehand in the DFT code, with the same PAW files. A threshold shift is the vacuum step of a blank, which is the same stack with a layer of HfO₂, less this stack's. In trials with C alone, at eight cations a cell, no chain of bonds joined the silica to the hafnia in 12 of 16 cells. The shift of such a cell is that of two separate faces with the oxide between them, and not of a bonded gate stack. About half of the carbon was free CO₂. The blank's layer has as many cations as this one. What HSE06 adds to the blank is taken from a blank with eight. No cell was tested for whether bonds still join the silica to the hafnia.", "check_against_measurements": "At this dose the method failed its check. With La, Al and Y, mean shifts from the blank were 0.165 V off, where predicting no shift gives 0.166, though the three came out in the measured order. From the stack with no layer, which wasn't the check's zero, they were 0.05 V off. The measured values were interpolated or scaled from other doses, and the other elements and quantities are unchecked at this one. No measured shift was compared for C.", "limits": "There is no silicon channel, gate metal or fixed charge, and the layer was put at the interface by hand. The potentials have no explicit long-range electrostatics. PET-MAD's energies favour large dipoles more than r²SCAN's do, so it probably exaggerates differences between layers. The slab's free faces can set its gap. The melt's height is fixed by an assumed volume for each oxide, which the added thickness mostly repeats.", "note": "This is one small glass. Its step scatters from glass to glass by 0.6 to 1.2 V, depending on the layer, so only the mean of many is a prediction. A state's shares are as the DFT code divides it among the atoms, and another division would give other shares.", "zero_of_the_shifts": "The blank only adds HfO₂ to HfO₂, which should shift nothing, yet its vacuum step lies 0.21 ± 0.05 V from that of the stack with no layer, for an unknown cause. So the zero of these shifts is unsure by about that much, and those from the blank were mostly more negative than the measured ones.", "r2SCAN": {"vacuum_step_hafnia_less_silica_eV": -2.233, "slab_gap_eV": 4.41, "highest_filled_state_shares": {"Si": 0.02, "O": 0.95, "Hf": 0.03, "C": 0.0}, "lowest_empty_state_shares": {"Si": 0.0, "O": 0.39, "Hf": 0.61, "C": 0.0}, "threshold_shift_V": 0.689, "largest_force_left_eV_per_angstrom": 0.09, "dopants": {"C": {"effective_coordination_number": 2.48, "oxygen_bond_angstrom": 1.222, "share_of_its_oxygens_on_Si": 0.0, "share_of_its_oxygens_on_Hf": 0.6}}, "Si_O_Si_bridges": 46, "oxygens_on_one_Si": 4, "O_O_bonds": 0}, "structure_from_the_learned_potentials": {"cell_angstrom": [10.5, 10.5, 28.0], "elements": "Si O Si Si Si O O O O Si O O Si O O O O O Si O O Si O O Si Si O Si O Si O O O O Si O O Si O Si O O O Si Si O Si Si Si O Si O O O Si O O O O O O O O Si O O O O O Si O O O Hf Hf Hf Hf Hf Hf O Hf O Hf O O O O O Hf Hf O O O O Hf O O O Hf O O O O O Hf O O O O Hf Hf Hf Hf O O O O O O O O Hf O Hf O O O Hf O O O O Hf O O O O Hf O Hf O O Hf O C O O O C O O C O O C O", "tags": "111101100011101111100011001001100010010001111001001111000110010000110111121221211111212122211222211112121211212212112211112112211122112222221222111111111111", "positions_angstrom": [[8.97, 8.611, 11.78], [9.204, 10.194, 11.776], [6.178, 7.705, 11.516], [2.339, 7.377, 9.34], [8.864, 7.868, 6.169], [10.242, 2.041, 11.612], [1.659, 6.206, 10.245], [5.533, 2.681, 6.506], [7.373, 4.471, 5.866], [2.384, 2.802, 8.722], [3.014, 10.15, 12.568], [9.285, 3.959, 10.152], [5.09, 4.972, 11.515], [10.433, 10.126, 8.397], [4.544, 10.126, 10.255], [8.75, 1.175, 9.61], [9.09, 8.059, 10.236], [3.279, 1.752, 9.534], [7.929, 7.467, 9.238], [9.747, 3.645, 5.218], [7.304, 3.575, 8.31], [9.928, 2.061, 5.598], [6.051, 6.168, 11.995], [10.027, 8.029, 12.832], [4.35, 5.27, 8.626], [6.373, 3.944, 7.017], [2.561, 8.574, 10.405], [0.784, 9.171, 7.385], [3.167, 4.187, 8.507], [1.958, 5.566, 11.721], [0.96, 4.299, 11.793], [6.188, 0.344, 5.488], [8.029, 0.079, 7.333], [1.421, 7.861, 8.071], [0.147, 3.36, 10.786], [2.064, 2.247, 7.259], [4.922, 0.519, 7.84], [6.095, 2.124, 11.668], [10.311, 8.581, 6.248], [8.949, 4.845, 5.999], [3.718, 6.763, 8.706], [1.585, 6.504, 12.968], [7.456, 8.317, 12.299], [8.52, 4.512, 8.861], [4.671, 0.946, 9.389], [1.906, 10.106, 6.702], [2.13, 1.106, 6.125], [8.944, 1.165, 11.224], [5.07, 1.144, 6.34], [5.334, 5.141, 7.358], [3.651, 9.341, 11.343], [4.756, 8.314, 11.968], [5.813, 1.856, 10.084], [7.879, 5.879, 9.373], [7.746, 10.481, 5.727], [3.649, 1.097, 5.542], [9.071, 6.394, 5.494], [5.212, 4.911, 9.916], [5.722, 3.63, 12.107], [9.815, 1.931, 7.227], [0.899, 1.515, 5.127], [5.195, 1.205, 12.621], [9.45, 4.824, 7.556], [9.256, 0.728, 8.166], [8.181, 7.773, 7.654], [7.981, 8.925, 5.288], [3.522, 5.17, 11.882], [7.654, 1.818, 11.924], [8.751, 1.072, 5.01], [0.332, 7.051, 13.85], [6.509, 7.925, 9.913], [1.02, 2.995, 9.498], [1.666, 6.352, 19.318], [6.983, 9.087, 22.561], [7.102, 5.105, 18.641], [8.733, 6.503, 21.462], [5.23, 1.251, 21.459], [3.353, 5.168, 18.644], [5.231, 6.5, 21.463], [4.973, 1.664, 15.418], [8.519, 2.114, 17.431], [5.25, 0.939, 19.324], [1.931, 2.183, 17.51], [8.835, 0.062, 15.251], [1.73, 10.382, 22.93], [6.699, 3.214, 17.995], [10.486, 5.094, 20.983], [5.24, 5.794, 19.146], [10.482, 9.09, 22.562], [1.731, 6.501, 21.466], [10.478, 10.343, 20.978], [1.532, 3.803, 18.657], [0.021, 1.295, 17.424], [3.48, 10.338, 20.975], [10.482, 3.837, 22.564], [6.983, 2.364, 21.172], [1.729, 2.688, 22.987], [3.043, 6.392, 17.127], [9.108, 4.993, 15.952], [0.053, 5.922, 17.1], [4.0, 9.324, 15.104], [8.733, 7.938, 22.989], [1.787, 9.075, 18.298], [5.231, 10.38, 22.932], [6.756, 9.975, 18.906], [10.483, 7.62, 21.171], [1.526, 3.389, 15.677], [8.764, 3.083, 15.727], [8.73, 10.38, 22.936], [5.215, 1.95, 17.319], [8.733, 1.252, 21.461], [3.482, 9.087, 22.56], [0.035, 10.356, 18.858], [1.731, 7.941, 22.99], [3.8, 3.399, 17.695], [7.653, 8.468, 17.427], [6.984, 10.337, 20.976], [3.481, 7.613, 21.174], [8.786, 1.021, 19.304], [8.727, 6.171, 19.384], [9.92, 8.693, 17.443], [3.824, 0.925, 13.947], [10.481, 2.371, 21.169], [1.397, 7.431, 17.059], [6.967, 0.703, 17.32], [6.982, 7.614, 21.172], [8.728, 5.129, 22.933], [3.5, 10.0, 18.943], [9.106, 3.872, 18.236], [1.723, 0.985, 19.346], [5.232, 2.688, 22.986], [3.478, 5.086, 20.98], [10.496, 5.095, 18.964], [3.466, 0.792, 17.47], [6.979, 5.088, 20.978], [3.481, 2.364, 21.172], [5.23, 5.129, 22.936], [3.48, 3.836, 22.563], [8.733, 2.688, 22.989], [1.729, 1.253, 21.458], [9.78, 5.913, 14.35], [5.232, 7.939, 22.986], [6.982, 3.835, 22.561], [1.731, 5.13, 22.942], [8.751, 8.62, 17.985], [5.112, 8.905, 18.729], [6.751, 9.735, 14.678], [2.098, 1.294, 15.408], [4.558, 8.294, 15.028], [1.015, 7.763, 15.159], [2.616, 2.67, 13.787], [7.775, 10.14, 14.957], [5.081, 7.276, 15.002], [8.746, 8.996, 19.25], [2.027, 2.508, 14.908], [7.502, 5.68, 16.794]]}, "structure_after_r2SCAN": {"cell_angstrom": [10.5, 10.5, 28.0], "elements": "Si O Si Si Si O O O O Si O O Si O O O O O Si O O Si O O Si Si O Si O Si O O O O Si O O Si O Si O O O Si Si O Si Si Si O Si O O O Si O O O O O O O O Si O O O O O Si O O O Hf Hf Hf Hf Hf Hf O Hf O Hf O O O O O Hf Hf O O O O Hf O O O Hf O O O O O Hf O O O O Hf Hf Hf Hf O O O O O O O O Hf O Hf O O O Hf O O O O Hf O O O O Hf O Hf O O Hf O C O O O C O O C O O C O", "tags": "111101100011101111100011001001100010010001111001001111000110010000110111121221211111212122211222211112121211212212112211112112211122112222221222111111111111", "positions_angstrom": [[8.965, 8.586, 11.753], [9.265, 10.158, 11.781], [6.159, 7.725, 11.491], [2.331, 7.352, 9.317], [8.864, 7.868, 6.169], [10.194, 2.041, 11.634], [1.677, 6.174, 10.229], [5.533, 2.681, 6.506], [7.373, 4.471, 5.866], [2.384, 2.802, 8.722], [2.906, 10.138, 12.444], [9.281, 3.954, 10.146], [5.119, 4.973, 11.506], [10.433, 10.126, 8.397], [4.557, 10.128, 10.225], [8.745, 1.156, 9.621], [9.075, 8.053, 10.211], [3.287, 1.763, 9.545], [7.912, 7.458, 9.222], [9.747, 3.645, 5.218], [7.304, 3.575, 8.31], [9.928, 2.061, 5.598], [6.037, 6.197, 11.997], [9.971, 7.92, 12.801], [4.35, 5.27, 8.626], [6.373, 3.944, 7.017], [2.55, 8.561, 10.355], [0.784, 9.171, 7.385], [3.167, 4.187, 8.507], [1.977, 5.509, 11.691], [0.981, 4.246, 11.756], [6.188, 0.344, 5.488], [8.029, 0.079, 7.333], [1.421, 7.861, 8.071], [0.13, 3.325, 10.768], [2.064, 2.247, 7.259], [4.922, 0.519, 7.84], [6.081, 2.125, 11.635], [10.311, 8.581, 6.248], [8.949, 4.845, 5.999], [3.718, 6.763, 8.706], [1.568, 6.433, 12.935], [7.436, 8.354, 12.259], [8.516, 4.513, 8.854], [4.676, 0.959, 9.375], [1.906, 10.106, 6.702], [2.13, 1.106, 6.125], [8.931, 1.119, 11.234], [5.07, 1.144, 6.34], [5.334, 5.141, 7.358], [3.632, 9.334, 11.269], [4.736, 8.34, 11.942], [5.826, 1.878, 10.045], [7.873, 5.874, 9.382], [7.746, 10.481, 5.727], [3.649, 1.097, 5.542], [9.071, 6.394, 5.494], [5.224, 4.92, 9.91], [5.829, 3.658, 12.08], [9.815, 1.931, 7.227], [0.899, 1.515, 5.127], [5.039, 1.289, 12.518], [9.45, 4.824, 7.556], [9.256, 0.728, 8.166], [8.181, 7.773, 7.654], [7.981, 8.925, 5.288], [3.541, 5.116, 11.874], [7.601, 1.683, 11.95], [8.751, 1.072, 5.01], [0.25, 6.885, 13.77], [6.486, 7.919, 9.889], [1.006, 2.942, 9.49], [1.407, 6.0, 19.135], [6.729, 8.691, 22.373], [6.876, 4.779, 18.407], [8.479, 6.106, 21.274], [4.977, 0.855, 21.272], [3.117, 4.81, 18.484], [4.977, 6.104, 21.275], [4.802, 1.47, 15.285], [8.299, 1.767, 17.171], [5.001, 0.591, 19.148], [1.684, 1.855, 17.362], [8.557, -0.09, 15.132], [1.476, 9.986, 22.743], [6.473, 2.891, 17.797], [10.232, 4.698, 20.795], [5.009, 5.438, 18.972], [10.228, 8.693, 22.374], [1.477, 6.105, 21.279], [10.225, 9.947, 20.79], [1.305, 3.445, 18.546], [-0.214, 0.942, 17.247], [3.226, 9.942, 20.788], [10.228, 3.441, 22.376], [6.729, 1.968, 20.984], [1.476, 2.291, 22.799], [2.836, 6.029, 16.976], [8.948, 4.692, 15.702], [-0.181, 5.588, 16.941], [3.743, 9.262, 14.913], [8.479, 7.542, 22.801], [1.554, 8.724, 18.184], [4.977, 9.983, 22.744], [6.543, 9.644, 18.701], [10.229, 7.224, 20.984], [1.182, 3.241, 15.614], [8.545, 2.782, 15.513], [8.476, 9.984, 22.748], [4.98, 1.648, 17.186], [8.479, 0.856, 21.273], [3.228, 8.691, 22.372], [-0.215, 9.995, 18.67], [1.478, 7.545, 22.802], [3.544, 3.065, 17.534], [7.417, 8.178, 17.201], [6.73, 9.941, 20.788], [3.227, 7.217, 20.986], [8.513, 0.623, 19.096], [8.483, 5.802, 19.198], [9.684, 8.369, 17.253], [3.629, 0.942, 13.783], [10.228, 1.975, 20.981], [1.2, 7.074, 16.982], [6.709, 0.382, 17.129], [6.729, 7.218, 20.985], [8.475, 4.733, 22.745], [3.278, 9.665, 18.748], [8.886, 3.481, 18.05], [1.473, 0.632, 19.163], [4.978, 2.291, 22.798], [3.224, 4.69, 20.792], [10.244, 4.714, 18.771], [3.219, 0.466, 17.28], [6.726, 4.692, 20.79], [3.227, 1.968, 20.984], [4.976, 4.732, 22.748], [3.227, 3.44, 22.375], [8.48, 2.292, 22.801], [1.475, 0.857, 21.27], [9.704, 5.704, 14.182], [4.978, 7.542, 22.799], [6.728, 3.439, 22.373], [1.478, 4.734, 22.755], [8.511, 8.278, 17.789], [4.887, 8.58, 18.521], [6.473, 9.659, 14.444], [1.889, 1.204, 15.24], [4.225, 8.198, 14.777], [0.879, 7.55, 15.12], [2.414, 2.716, 13.744], [7.508, 10.031, 14.789], [4.69, 7.151, 14.702], [8.496, 8.6, 19.066], [1.778, 2.45, 14.815], [7.344, 5.345, 16.584]]}, "run_times": ["melt and quench of 2 cells with the learned potential PET-MAD, 64 runs (156 atoms): 2,138 to 4,787 s each on 4 vCPUs (AMD EPYC, Intel Xeon).", "r²SCAN relaxation, 121 runs (156 atoms): 128 to 679 s each on 16 vCPUs (AMD EPYC, Intel Xeon).", "HSE06 single point, 3 runs (156 atoms): 426 to 552 s each on 16 vCPUs (AMD EPYC)."]}